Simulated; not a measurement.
{"series": "A free film of tetragonal (P4₂/nmc) Hf0.5Zr0.5O2 with (101) faces, 6 layers of cations thick, in a 1×2 cell, at its crystal's own lattice, bare, doped with 1 × (a dopant's neutral group) in the cell", "what_changes": "the dopant", "about": "These values are gathered from the members' own records, and the series may have further members that aren't given here. A pair of members is compared in the methods that have both. The methods disagree on it if two put it in opposite orders, each by more than any stated margin, and it's otherwise too close to tell if one is within that margin. Signs are counted likewise. A percentage is null where the mean size is within the margin. Agreement between methods doesn't show that they're right.", "quantities": [{"quantity": "the segregation energy from the middle to the top layer, in eV for each atom of the first-named dopant", "methods_and_checks": ["Single points, in VASP unless another code is named, on r²SCAN+rVV10 structures that the learned potential PET-MAD searched, at 0 K with static nuclei. One-shot HSE06 is HSE06's energy and levels on r²SCAN+rVV10's orbitals, without self-consistency. Each member is in the lowest form that was found to keep its phase and its dopants' depth, and their sites in those needn't be alike. r²SCAN+rVV10's segregation energies, against 4 estimated from annealed surfaces (Y in ZrO2 and Al2O3, Ca in MgO and Mg in Al2O3): 143% off on average (our mark is 50%), and 3 are too large in size; 4 of 4 have the right sign. This missed our marks. Their trends across dopants, and the solution energies, are unchecked. A search with twice the effort, from another seed, found a lower form, by over 0.05 eV a cell, in 3 of 35 of the dopants' depths that keep their phase. The largest gain was 1.05 eV a cell, or 70% of their mean solution energy."], "members": [{"member": "2 La for Hf and 1 O vacancy", "note": "Its record lists doubts.", "r²SCAN+rVV10": -1.7, "r²SCAN": -1.614, "PBEsol": -1.519, "LDA": -1.686, "one-shot HSE06": -1.587}, {"member": "2 Y for Hf and 1 O vacancy", "note": "Its record lists doubts.", "r²SCAN+rVV10": -0.863, "r²SCAN": -0.806, "PBEsol": -0.738, "LDA": -0.783, "one-shot HSE06": -0.77}, {"member": "1 Si for Hf", "r²SCAN+rVV10": -0.24, "r²SCAN": -0.289, "PBEsol": -0.145, "LDA": 0.044, "one-shot HSE06": -0.285}], "agreement": {"margin": 0.03, "all methods": {"on_each_member's_sign": {"agree": 2, "disagree": 1}, "on_each_pair's_order": {"agree": 3, "disagree": 0}}, "r²SCAN against r²SCAN+rVV10": {"on_each_member's_sign": {"agree": 3, "disagree": 0}, "on_each_pair's_order": {"agree": 3, "disagree": 0}, "mean_difference": 0.0313, "mean_absolute_difference_as_percent_of_the_mean_size": 6.8, "mean_absolute_difference_in_changes_between_members_as_percent_of_their_mean_size": 9.2}, "PBEsol against r²SCAN+rVV10": {"on_each_member's_sign": {"agree": 3, "disagree": 0}, "on_each_pair's_order": {"agree": 3, "disagree": 0}, "mean_difference": 0.134, "mean_absolute_difference_as_percent_of_the_mean_size": 14.3, "mean_absolute_difference_in_changes_between_members_as_percent_of_their_mean_size": 5.9}, "LDA against r²SCAN+rVV10": {"on_each_member's_sign": {"agree": 2, "disagree": 1}, "on_each_pair's_order": {"agree": 3, "disagree": 0}, "mean_difference": 0.126, "mean_absolute_difference_as_percent_of_the_mean_size": 13.5, "mean_absolute_difference_in_changes_between_members_as_percent_of_their_mean_size": 18.5}, "one-shot HSE06 against r²SCAN+rVV10": {"on_each_member's_sign": {"agree": 3, "disagree": 0}, "on_each_pair's_order": {"agree": 3, "disagree": 0}, "mean_difference": 0.0537, "mean_absolute_difference_as_percent_of_the_mean_size": 9.0, "mean_absolute_difference_in_changes_between_members_as_percent_of_their_mean_size": 10.8}}}, {"quantity": "the segregation energy from the middle to the second layer, in eV for each atom of the first-named dopant", "methods_and_checks": ["Single points, in VASP unless another code is named, on r²SCAN+rVV10 structures that the learned potential PET-MAD searched, at 0 K with static nuclei. One-shot HSE06 is HSE06's energy and levels on r²SCAN+rVV10's orbitals, without self-consistency. Each member is in the lowest form that was found to keep its phase and its dopants' depth, and their sites in those needn't be alike. r²SCAN+rVV10's segregation energies, against 4 estimated from annealed surfaces (Y in ZrO2 and Al2O3, Ca in MgO and Mg in Al2O3): 143% off on average (our mark is 50%), and 3 are too large in size; 4 of 4 have the right sign. This missed our marks. Their trends across dopants, and the solution energies, are unchecked. A search with twice the effort, from another seed, found a lower form, by over 0.05 eV a cell, in 3 of 35 of the dopants' depths that keep their phase. The largest gain was 1.05 eV a cell, or 70% of their mean solution energy."], "members": [{"member": "2 La for Hf and 1 O vacancy", "note": "Its record lists doubts.", "r²SCAN+rVV10": -0.609, "r²SCAN": -0.559, "PBEsol": -0.562, "LDA": -0.661, "one-shot HSE06": -0.546}, {"member": "2 Y for Hf and 1 O vacancy", "note": "Its record lists doubts.", "r²SCAN+rVV10": -0.519, "r²SCAN": -0.514, "PBEsol": -0.479, "LDA": -0.463, "one-shot HSE06": -0.498}, {"member": "1 Si for Hf", "r²SCAN+rVV10": -0.139, "r²SCAN": -0.17, "PBEsol": -0.102, "LDA": 0.019, "one-shot HSE06": -0.154}], "agreement": {"margin": 0.03, "all methods": {"on_each_member's_sign": {"agree": 2, "disagree": 0, "too_close_to_tell": 1}, "on_each_pair's_order": {"agree": 3, "disagree": 0}}, "r²SCAN against r²SCAN+rVV10": {"on_each_member's_sign": {"agree": 3, "disagree": 0}, "on_each_pair's_order": {"agree": 3, "disagree": 0}, "mean_difference": 0.008, "mean_absolute_difference_as_percent_of_the_mean_size": 6.8, "mean_absolute_difference_in_changes_between_members_as_percent_of_their_mean_size": 17.2}, "PBEsol against r²SCAN+rVV10": {"on_each_member's_sign": {"agree": 3, "disagree": 0}, "on_each_pair's_order": {"agree": 3, "disagree": 0}, "mean_difference": 0.0413, "mean_absolute_difference_as_percent_of_the_mean_size": 9.8, "mean_absolute_difference_in_changes_between_members_as_percent_of_their_mean_size": 2.1}, "LDA against r²SCAN+rVV10": {"on_each_member's_sign": {"agree": 2, "disagree": 0, "too_close_to_tell": 1}, "on_each_pair's_order": {"agree": 3, "disagree": 0}, "mean_difference": 0.054, "mean_absolute_difference_as_percent_of_the_mean_size": 21.0, "mean_absolute_difference_in_changes_between_members_as_percent_of_their_mean_size": 44.7}, "one-shot HSE06 against r²SCAN+rVV10": {"on_each_member's_sign": {"agree": 3, "disagree": 0}, "on_each_pair's_order": {"agree": 3, "disagree": 0}, "mean_difference": 0.023, "mean_absolute_difference_as_percent_of_the_mean_size": 7.8, "mean_absolute_difference_in_changes_between_members_as_percent_of_their_mean_size": 16.6}}}, {"quantity": "the segregation energy from the second to the top layer, in eV for each atom of the first-named dopant", "methods_and_checks": ["Single points, in VASP unless another code is named, on r²SCAN+rVV10 structures that the learned potential PET-MAD searched, at 0 K with static nuclei. One-shot HSE06 is HSE06's energy and levels on r²SCAN+rVV10's orbitals, without self-consistency. Each member is in the lowest form that was found to keep its phase and its dopants' depth, and their sites in those needn't be alike. r²SCAN+rVV10's segregation energies, against 4 estimated from annealed surfaces (Y in ZrO2 and Al2O3, Ca in MgO and Mg in Al2O3): 143% off on average (our mark is 50%), and 3 are too large in size; 4 of 4 have the right sign. This missed our marks. Their trends across dopants, and the solution energies, are unchecked. A search with twice the effort, from another seed, found a lower form, by over 0.05 eV a cell, in 3 of 35 of the dopants' depths that keep their phase. The largest gain was 1.05 eV a cell, or 70% of their mean solution energy."], "members": [{"member": "2 La for Hf and 1 O vacancy", "note": "Its record lists doubts.", "r²SCAN+rVV10": -1.092, "r²SCAN": -1.055, "PBEsol": -0.957, "LDA": -1.025, "one-shot HSE06": -1.041}, {"member": "2 Y for Hf and 1 O vacancy", "note": "Its record lists doubts.", "r²SCAN+rVV10": -0.344, "r²SCAN": -0.293, "PBEsol": -0.259, "LDA": -0.32, "one-shot HSE06": -0.272}, {"member": "1 Si for Hf", "r²SCAN+rVV10": -0.1, "r²SCAN": -0.119, "PBEsol": -0.043, "LDA": 0.026, "one-shot HSE06": -0.131}], "agreement": {"margin": 0.03, "all methods": {"on_each_member's_sign": {"agree": 2, "disagree": 0, "too_close_to_tell": 1}, "on_each_pair's_order": {"agree": 3, "disagree": 0}}, "r²SCAN against r²SCAN+rVV10": {"on_each_member's_sign": {"agree": 3, "disagree": 0}, "on_each_pair's_order": {"agree": 3, "disagree": 0}, "mean_difference": 0.023, "mean_absolute_difference_as_percent_of_the_mean_size": 7.0, "mean_absolute_difference_in_changes_between_members_as_percent_of_their_mean_size": 7.1}, "PBEsol against r²SCAN+rVV10": {"on_each_member's_sign": {"agree": 3, "disagree": 0}, "on_each_pair's_order": {"agree": 3, "disagree": 0}, "mean_difference": 0.0923, "mean_absolute_difference_as_percent_of_the_mean_size": 18.0, "mean_absolute_difference_in_changes_between_members_as_percent_of_their_mean_size": 7.9}, "LDA against r²SCAN+rVV10": {"on_each_member's_sign": {"agree": 2, "disagree": 0, "too_close_to_tell": 1}, "on_each_pair's_order": {"agree": 3, "disagree": 0}, "mean_difference": 0.0723, "mean_absolute_difference_as_percent_of_the_mean_size": 14.1, "mean_absolute_difference_in_changes_between_members_as_percent_of_their_mean_size": 10.3}, "one-shot HSE06 against r²SCAN+rVV10": {"on_each_member's_sign": {"agree": 3, "disagree": 0}, "on_each_pair's_order": {"agree": 3, "disagree": 0}, "mean_difference": 0.0307, "mean_absolute_difference_as_percent_of_the_mean_size": 10.0, "mean_absolute_difference_in_changes_between_members_as_percent_of_their_mean_size": 10.4}}}, {"quantity": "the solution energy in the middle, against the dopants' and the host's own compounds, in eV for each atom of the first-named dopant", "methods_and_checks": ["Single points, in VASP unless another code is named, on r²SCAN+rVV10 structures that the learned potential PET-MAD searched, at 0 K with static nuclei. One-shot HSE06 is HSE06's energy and levels on r²SCAN+rVV10's orbitals, without self-consistency. Each member is in the lowest form that was found to keep its phase and its dopants' depth, and their sites in those needn't be alike. r²SCAN+rVV10's segregation energies, against 4 estimated from annealed surfaces (Y in ZrO2 and Al2O3, Ca in MgO and Mg in Al2O3): 143% off on average (our mark is 50%), and 3 are too large in size; 4 of 4 have the right sign. This missed our marks. Their trends across dopants, and the solution energies, are unchecked. A search with twice the effort, from another seed, found a lower form, by over 0.05 eV a cell, in 3 of 35 of the dopants' depths that keep their phase. The largest gain was 1.05 eV a cell, or 70% of their mean solution energy."], "members": [{"member": "2 La for Hf and 1 O vacancy", "note": "Its record lists doubts.", "r²SCAN+rVV10": 0.185, "r²SCAN": 0.084, "PBEsol": 0.038, "LDA": 0.176, "one-shot HSE06": 0.008}, {"member": "2 Y for Hf and 1 O vacancy", "note": "Its record lists doubts.", "r²SCAN+rVV10": -0.166, "r²SCAN": -0.215, "PBEsol": -0.195, "LDA": -0.128, "one-shot HSE06": -0.231}, {"member": "1 Si for Hf", "r²SCAN+rVV10": 0.68, "r²SCAN": 0.775, "PBEsol": 0.655, "LDA": 0.564, "one-shot HSE06": 0.93}], "agreement": {"margin": 0.03, "all methods": {"on_each_member's_sign": {"agree": 2, "disagree": 0, "too_close_to_tell": 1}, "on_each_pair's_order": {"agree": 3, "disagree": 0}}, "r²SCAN against r²SCAN+rVV10": {"on_each_member's_sign": {"agree": 3, "disagree": 0}, "on_each_pair's_order": {"agree": 3, "disagree": 0}, "mean_difference": -0.0183, "mean_absolute_difference_as_percent_of_the_mean_size": 23.8, "mean_absolute_difference_in_changes_between_members_as_percent_of_their_mean_size": 23.2}, "PBEsol against r²SCAN+rVV10": {"on_each_member's_sign": {"agree": 3, "disagree": 0}, "on_each_pair's_order": {"agree": 3, "disagree": 0}, "mean_difference": -0.067, "mean_absolute_difference_as_percent_of_the_mean_size": 19.5, "mean_absolute_difference_in_changes_between_members_as_percent_of_their_mean_size": 14.4}, "LDA against r²SCAN+rVV10": {"on_each_member's_sign": {"agree": 3, "disagree": 0}, "on_each_pair's_order": {"agree": 3, "disagree": 0}, "mean_difference": -0.029, "mean_absolute_difference_as_percent_of_the_mean_size": 15.8, "mean_absolute_difference_in_changes_between_members_as_percent_of_their_mean_size": 18.2}, "one-shot HSE06 against r²SCAN+rVV10": {"on_each_member's_sign": {"agree": 2, "disagree": 0, "too_close_to_tell": 1}, "on_each_pair's_order": {"agree": 3, "disagree": 0}, "mean_difference": 0.00267, "mean_absolute_difference_as_percent_of_the_mean_size": 47.7, "mean_absolute_difference_in_changes_between_members_as_percent_of_their_mean_size": 50.5}}}, {"quantity": "the solution energy in the top layer, against the dopants' and the host's own compounds, in eV for each atom of the first-named dopant", "methods_and_checks": ["Single points, in VASP unless another code is named, on r²SCAN+rVV10 structures that the learned potential PET-MAD searched, at 0 K with static nuclei. One-shot HSE06 is HSE06's energy and levels on r²SCAN+rVV10's orbitals, without self-consistency. Each member is in the lowest form that was found to keep its phase and its dopants' depth, and their sites in those needn't be alike. r²SCAN+rVV10's segregation energies, against 4 estimated from annealed surfaces (Y in ZrO2 and Al2O3, Ca in MgO and Mg in Al2O3): 143% off on average (our mark is 50%), and 3 are too large in size; 4 of 4 have the right sign. This missed our marks. Their trends across dopants, and the solution energies, are unchecked. A search with twice the effort, from another seed, found a lower form, by over 0.05 eV a cell, in 3 of 35 of the dopants' depths that keep their phase. The largest gain was 1.05 eV a cell, or 70% of their mean solution energy."], "members": [{"member": "2 La for Hf and 1 O vacancy", "note": "Its record lists doubts.", "r²SCAN+rVV10": -1.516, "r²SCAN": -1.531, "PBEsol": -1.481, "LDA": -1.509, "one-shot HSE06": -1.579}, {"member": "2 Y for Hf and 1 O vacancy", "note": "Its record lists doubts.", "r²SCAN+rVV10": -1.029, "r²SCAN": -1.021, "PBEsol": -0.933, "LDA": -0.911, "one-shot HSE06": -1.001}, {"member": "1 Si for Hf", "r²SCAN+rVV10": 0.441, "r²SCAN": 0.486, "PBEsol": 0.51, "LDA": 0.609, "one-shot HSE06": 0.645}], "agreement": {"margin": 0.03, "all methods": {"on_each_member's_sign": {"agree": 3, "disagree": 0}, "on_each_pair's_order": {"agree": 3, "disagree": 0}}, "r²SCAN against r²SCAN+rVV10": {"on_each_member's_sign": {"agree": 3, "disagree": 0}, "on_each_pair's_order": {"agree": 3, "disagree": 0}, "mean_difference": 0.0127, "mean_absolute_difference_as_percent_of_the_mean_size": 2.3, "mean_absolute_difference_in_changes_between_members_as_percent_of_their_mean_size": 3.1}, "PBEsol against r²SCAN+rVV10": {"on_each_member's_sign": {"agree": 3, "disagree": 0}, "on_each_pair's_order": {"agree": 3, "disagree": 0}, "mean_difference": 0.0667, "mean_absolute_difference_as_percent_of_the_mean_size": 6.7, "mean_absolute_difference_in_changes_between_members_as_percent_of_their_mean_size": 3.1}, "LDA against r²SCAN+rVV10": {"on_each_member's_sign": {"agree": 3, "disagree": 0}, "on_each_pair's_order": {"agree": 3, "disagree": 0}, "mean_difference": 0.0977, "mean_absolute_difference_as_percent_of_the_mean_size": 9.8, "mean_absolute_difference_in_changes_between_members_as_percent_of_their_mean_size": 8.2}, "one-shot HSE06 against r²SCAN+rVV10": {"on_each_member's_sign": {"agree": 3, "disagree": 0}, "on_each_pair's_order": {"agree": 3, "disagree": 0}, "mean_difference": 0.0563, "mean_absolute_difference_as_percent_of_the_mean_size": 9.9, "mean_absolute_difference_in_changes_between_members_as_percent_of_their_mean_size": 13.6}}}, {"quantity": "the change in the top's vacuum level over the bottom's, with the dopants in the top layer, in eV", "methods_and_checks": ["Single points, in VASP unless another code is named, on r²SCAN+rVV10 structures that the learned potential PET-MAD searched, at 0 K with static nuclei. One-shot HSE06 is HSE06's energy and levels on r²SCAN+rVV10's orbitals, without self-consistency. Each member is in the lowest form that was found to keep its phase and its dopants' depth, and their sites in those needn't be alike. It hasn't been checked against measurements. A search with twice the effort, from another seed, found a lower form, by over 0.05 eV a cell, in 3 of 35 of the dopants' depths that keep their phase. The largest gain was 1.05 eV a cell, or 70% of their mean solution energy. A doped film often has several nearly tied forms, and which is lowest can change the vacuum's step by 1 eV, or as much as its whole size."], "members": [{"member": "2 La for Hf and 1 O vacancy", "note": "Its record lists doubts.", "r²SCAN+rVV10": -0.67, "r²SCAN": -0.67, "PBEsol": -0.64, "LDA": -0.65}, {"member": "2 Y for Hf and 1 O vacancy", "note": "Its record lists doubts.", "r²SCAN+rVV10": -0.38, "r²SCAN": -0.38, "PBEsol": -0.36, "LDA": -0.37}, {"member": "1 Si for Hf", "r²SCAN+rVV10": 0.32, "r²SCAN": 0.33, "PBEsol": 0.29, "LDA": 0.28}], "agreement": {"margin": 0.05, "all methods": {"on_each_member's_sign": {"agree": 3, "disagree": 0}, "on_each_pair's_order": {"agree": 3, "disagree": 0}}, "r²SCAN against r²SCAN+rVV10": {"on_each_member's_sign": {"agree": 3, "disagree": 0}, "on_each_pair's_order": {"agree": 3, "disagree": 0}, "mean_difference": 0.00333, "mean_absolute_difference_as_percent_of_the_mean_size": 0.7, "mean_absolute_difference_in_changes_between_members_as_percent_of_their_mean_size": 1.0}, "PBEsol against r²SCAN+rVV10": {"on_each_member's_sign": {"agree": 3, "disagree": 0}, "on_each_pair's_order": {"agree": 3, "disagree": 0}, "mean_difference": 0.00667, "mean_absolute_difference_as_percent_of_the_mean_size": 5.8, "mean_absolute_difference_in_changes_between_members_as_percent_of_their_mean_size": 6.1}, "LDA against r²SCAN+rVV10": {"on_each_member's_sign": {"agree": 3, "disagree": 0}, "on_each_pair's_order": {"agree": 3, "disagree": 0}, "mean_difference": -0.00333, "mean_absolute_difference_as_percent_of_the_mean_size": 5.1, "mean_absolute_difference_in_changes_between_members_as_percent_of_their_mean_size": 6.1}}}]}